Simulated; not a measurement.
{"formula": "La3RuTe2", "space_group": "I4/mmm", "property": "Bader charges", "method": {"name": "r²SCAN+rVV10, with Bader's analysis of the density", "program": "our DFT code", "known_error": "In our tests on over 100 crystals, our DFT code's and VASP's mean charges of an element differed by 0.01 e in the median, and by about 0.3 e at most, in perchlorates, where our DFT code's match a calculation with all the electrons."}, "notes": ["A Bader charge is not an oxidation state: in a salt it's usually smaller, and in an alloy it also counts how the atoms share the space.", "Our own script averages the atoms' charges, and gives any maximum of the density on a bond between two like atoms of a non-metal or metalloid to those atoms.", "Electrons between the atoms, as in an electride, count as an atom's unless the density has a maximum there.", "The values leave out spin–orbit coupling."], "values": {"mean_charges_e": {"La": 1.43, "Ru": -1.77, "Te": -1.26}, "mean_basin_volumes_Å3": {"La": 24.1, "Ru": 34.2, "Te": 41.6}}, "structure": {"cell": {"a": 4.492, "c": 18.815}, "sites": [["La", "2a", 0, 0, 0], ["La", "4e", 0, 0, 0.362], ["Ru", "2b", 0, 0, 0.5], ["Te", "4e", 0, 0, 0.176]], "relaxed_in": "r²SCAN+rVV10", "starting_structure": "a calculated one from the Alexandria database"}, "ground_state": {"method": "r²SCAN+rVV10", "program": "our DFT code", "energy_above_hull_meV_per_atom": 47, "magnetic_order": "none"}, "run_times": {"this_property": ["Our DFT code, r²SCAN+rVV10 single point with Bader charges (6 atoms, 512 k-points): 30 s on 4 vCPUs (AMD EPYC)."]}}